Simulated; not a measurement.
{"formula": "URu3B2", "space_group": "P6/mmm", "property": "relaxed structure and formation energy", "method": {"name": "r²SCAN", "program": "dft", "known_error": "On compounds of Pa to Cm in our tests, with or without rVV10, it missed over 50 measured formation enthalpies by 0.07 to 0.08 eV per atom and 147 volumes by 2.2% on average."}, "notes": ["A learned potential took the relaxation's first steps, and DFT finished it. No distortion of lower symmetry was looked for, except any that an order of spins or orbitals brings, so the crystal may be unstable against one.", "The values with spin–orbit coupling rest on a further run, with no atom moved and the spins started along c. All the others leave it out. With Pa to Cm we haven't tested the coupling's effect on the formation energy, which can differ much between functionals.", "The hull is built from a list of measured and predicted phases of these elements, in the same method. Most of those were relaxed by a learned potential and then loosely by DFT, which in a few left the potential's cell as it was.", "In our tests the cohesive energies of 22 transition metals missed by 0.4 eV per atom on average, and a compound carries its elements' errors in proportion.", "In our tests the cohesive energies of Th to Cm missed by up to 1 eV per atom.", "The states at the Fermi level are averaged over about 0.1 eV.", "Our list of phases has no other structure of this formula, so none was compared.", "A partly filled 5f shell has several states in r²SCAN, and a calculation can end in one that is up to 0.1 eV per atom above the lowest, with another gap and another ranking of the magnetic orders. In our tests, r²SCAN's volumes for metals with moments on uranium ran from 4% too small to 7% too large.", "The moments on uranium are the spins alone, without the orbital moment, which opposes the spin and is usually as large or larger. The real moments on uranium, and their order, may be quite different, and in many such metals they vanish.", "Uranium has no stable isotope, so this crystal is radioactive.", "DFT can miss strong correlation in the 5f bands of uranium, so the real states at the Fermi level may be quite different.", "r²SCAN can give a metal moments that are too large, or that the real one lacks, and can choose the wrong order."], "structure": {"cell": {"a": 5.472, "c": 2.982}, "sites": [["U", "1a", 0, 0, 0], ["Ru", "3g", 0.5, 0, 0.5], ["B", "2c", "1/3", "2/3", 0]], "relaxed_in": "r²SCAN", "before_relaxation": {"source": "a calculated one from the Materials Project", "space_group": "P6/mmm", "cell": {"a": 5.478, "c": 2.983}, "sites": [["U", "1a", 0, 0, 0], ["Ru", "3g", 0.5, 0, 0.5], ["B", "2c", "1/3", "2/3", 0]]}}, "values": {"formation_energy_eV_per_atom": -0.529, "energy_above_hull_meV_per_atom": 0, "cohesive_energy_eV_per_atom": 6.65, "band_gap_eV": 0.0, "states_at_fermi_level_per_eV_per_atom": 0.54, "unenhanced_sommerfeld_coefficient_mJ_per_K2_per_mol_of_atoms": 1.28, "density_g_per_cm3": 12.09, "volume_Å3_per_atom": 12.89, "magnetic_order": "ferromagnetic", "kind_of_order_is_decided_in_this_method": true, "net_moment_μB_per_formula_unit": 1.32, "formation_energy_with_spin_orbit_eV_per_atom": -0.549, "band_gap_with_spin_orbit_eV": 0.0, "states_at_fermi_level_with_spin_orbit_per_eV_per_atom": 0.43, "dimensions_of_bonding": 3, "is_polar": false, "nearest_neighbours_Å": {"Ru–B": 2.17, "U–U": 2.98}, "neighbours": {"U": "2 U at 2.98 Å, 12 Ru at 3.12 Å and 6 B at 3.16 Å", "Ru": "4 B at 2.17 Å, 6 Ru (4 at 2.74 and 2 at 2.98 Å) and 4 U at 3.12 Å", "B": "6 Ru at 2.17 Å and 3 U at 3.16 Å"}, "lowest_mixture_of_other_formulas": [{"formula": "URu4B4", "space_group": "I4_1/acd", "share_of_atoms": 0.429, "formation_energy_eV_per_atom": -0.495, "structure_is_from": "the Materials Project"}, {"formula": "U2Ru6B", "space_group": "Fm-3m", "share_of_atoms": 0.429, "formation_energy_eV_per_atom": -0.457, "structure_is_from": "OQMD"}, {"formula": "URuB4", "space_group": "Cmmm", "share_of_atoms": 0.143, "formation_energy_eV_per_atom": -0.578, "structure_is_from": "the Materials Project"}], "energy_above_that_mixture_meV_per_atom": -38}, "measured": ["Measured: volume 12.81 Å³/atom (diffraction)."], "notes_on_the_results": {"notes": ["The formation energy is relative to α-U, hcp Ru and α-rhombohedral B.", "The relaxed crystal is itself among the listed phases, one from the Materials Project, and the Materials Project or the COD lists a sample in its space group."]}, "run_times": {"relaxation_and_ground_state": ["r²SCAN single point, 10 runs: from 10 s (6 atoms, 637 k-points, light settings) to 47 s (6 atoms, 1,700 k-points, spin-polarised) on 4 vCPUs (AMD EPYC), summing to 4.5 min.", "r²SCAN single point, 6 runs (spin-polarised): from 11 s (12 atoms, 416 k-points, light settings) to 90 s (24 atoms, 256 k-points, light settings) on 16 vCPUs (AMD EPYC), summing to 3.9 min.", "r²SCAN relaxation, 3 runs (spin-polarised): from 29 s (6 atoms, 637 k-points, 5 steps) to 2.1 min (24 atoms, 196 k-points, 5 steps) on 16 vCPUs (AMD EPYC), summing to 4.0 min.", "r²SCAN single point with band energies (6 atoms, 1,700 k-points, bands at 228 k-points, spin-polarised): 15 s on 16 vCPUs (AMD EPYC).", "r²SCAN single point with density of states (6 atoms, 270 k-points, 2,160-point k-mesh for the density of states, spin-polarised): 28 s on 4 vCPUs (AMD EPYC).", "r²SCAN+SOC single point with density of states (6 atoms, 270 k-points, 2,160-point k-mesh for the density of states): 32 s on 16 vCPUs (AMD EPYC).", "Together these used 2.6 vCPU-hours."]}}